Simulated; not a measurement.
{"formula": "Ca3CdN", "space_group": "Pm-3m", "property": "electric field gradients and quadrupole couplings", "method": {"name": "r²SCAN", "program": "dft", "known_error": "In our tests on 74 crystals, none a known magnet or with a U, 83 quadrupole couplings lay typically 10% from the measured ones, but small ones can be far off, and in four salts with nearly degenerate d orbitals Fe's Mössbauer splittings were mostly 1.6 to 3 times too large."}, "notes": ["The gradients are for atoms at rest. Vzz is the tensor's principal value of largest size. A coupling is the size of eQVzz/h, for the isotope's tabulated quadrupole moment Q (Stone, IAEA, INDC(NDS)-0833, 2021).", "The gradients are those of the magnetic state, whose order, uneven filling of the orbitals or slight distortion can give a site a gradient or an asymmetry that the structure's symmetry forbids. Where it makes a site's atoms differ, the largest is given. An NQR line leaves out the hyperfine field of that order, which would split it.", "The remaining notes are on the crystal's structure and ground state.", "r²SCAN can choose the wrong magnetic order, or give one to a crystal that really has none."], "caution": "The crystal's structure or ground state is in some doubt; see the notes after the results.", "values": {"sites": {"Ca": {"Vzz_1e21_V_per_m2": -8.6, "asymmetry": 0.0, "Vzz_axis": "along ⟨100⟩ (towards a neighbouring N)", "isotope": "43Ca", "quadrupole_coupling_size_MHz": 8.49, "highest_NQR_line_MHz": 1.82}, "Cd": {"Vzz_1e21_V_per_m2": 0.0}, "N": {"Vzz_1e21_V_per_m2": 0.0}}}, "structure": {"cell": {"a": 4.923}, "sites": [["Ca", "3c", 0, 0.5, 0.5], ["Cd", "1a", 0, 0, 0], ["N", "1b", 0.5, 0.5, 0.5]], "relaxed_in": "r²SCAN", "starting_structure": "a calculated one from the Alexandria database"}, "ground_state": {"method": "r²SCAN", "program": "dft", "energy_above_hull_meV_per_atom": 7, "magnetic_order": "antiferromagnetic"}, "notes_on_the_results": {"notes": ["Among the atoms of Ca, Vzz lies along 3 different directions.", "The remaining notes are on the crystal's structure and ground state.", "In r²SCAN, a gap as narrow as this crystal's is often half the real one, or less."]}, "run_times": {"this_property": ["r²SCAN single point with electric field gradients (10 atoms, 6×6×6 k-mesh, spin-polarised): 22 s on 4 vCPUs (AMD EPYC)."]}}